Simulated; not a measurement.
{"title": "Electromigration: the electrons' wind on dissolved Ga as it jumps into a vacancy of Ag", "method": "Plane-wave PAW DFT, at 570 eV with a Fermi–Dirac smearing of 0.1 eV and no spin–orbit coupling, in a cell of 64 sites at the cold lattice. r²SCAN relaxed this named jump's ends, from shaken starts, and its path, by a nudged elastic band of five images, and searched its start and top for lower electronic states. Other routes through the crystal weren't searched here. On a spline through that band, and with no further relaxation, 9 images (half of them by symmetry) gave self-consistent Hamiltonians on 5×5×5 k-points, which the program projected on s, p and d orbitals on 2×2×2. The highest energy is that of a parabola through the top three. The wind is from our own script, and not from that program. It sets each Hamiltonian into the infinite crystal, solves for the scattered waves at the Fermi level (broadened by 0.06 eV) to all orders, fills them as a current would with one relaxation time for all, and sums their work on the atom and its yielding neighbours. Between images it interpolates the Hamiltonians by a cubic, and takes more points of that wherever the force peaks. PBEsol, RPBE and LAK take the same path, scaled to each one's own volume of the crystal, and start from the same spin state. This is a jump in the bulk, whereas atoms in a thin line mostly move along its boundaries and faces. LAK's energies aren't given.", "our tests": "From cells of 64 sites to ones of 108 or 125, r²SCAN's K changed by 1 to 11% for the own atoms of Al, Cu and Mo, by 9 µΩ·cm (over half of a value near zero) for Rh's, and by 40% for Ni in NiAl. From about 100 sites to twice as many, it changed by 7% for that jump and by 4% for one of Al in CuAl2. Twice as many images changed it by 2% or less for Mn in Cu and Nb in Al3Nb, by 3 and 12 µΩ·cm (17% and nearly all, of values near zero) for Ir in IrAl and Rh in RhSi, and by 6 to 48% for Co in Cu, Rh, Ir, W and Co2Si, whose electronic state seems to switch on the way. A band of 11 images changed it by at most 5% in five crooked jumps, and twice the broadening raised Mo's by 11%. On unrelaxed jumps in PBEsol, a rough second route through the program's own linear response gave the force at the top within about 15% in Cu and Al and 35% in Mo. The single relaxation time is untested, and matters most where electrons and holes nearly cancel.", "lab check": "This method missed its lab check. Against 14 firmly measured effective charges times resistivities, nearly all in noble or simple metals, the main method had the wrong sign in 1 (sodium, whose cold cell distorted), and erred by a factor of 1.7 on average, with a wrong sign counted as tenfold. Against 14 less certain ones it had the wrong sign in 4, and the factor was 3.3. In transition metals its sign was wrong in 3 of 4. Most measurements include the direct force, and laboratories differ severalfold. We found none for Ru, Mo, Rh, Ir, W or a compound.", "host": {"formula": "Ag", "structure": "fcc", "space group": "Fm-3m (225)", "a, b and c in r²SCAN, Å": [4.105, 4.105, 4.105]}, "jump": {"sites": "from the Ag site to another", "length, Å": 2.9, "in units of a, b and c": [0.0, 0.5, 0.5]}, "result": {"about": "K is the current's work over the whole jump, divided by the jump's length, the charge e and the current density. It's negative where the atom is pushed along the electrons' flow, towards the anode, and K over the metal's resistivity is the wind's part of this jump's effective charge Z*. The field's direct force isn't in it. An element's measured Z* combines all the jumps that carry it through the crystal, and a solute's also has the flow of vacancies around it.", "the wind's coefficient K, in µΩ·cm, for a current along the jump": {"r²SCAN": -349, "PBEsol": -300, "RPBE": -373, "LAK": -441}, "K with the Fermi level 0.05 eV lower and higher, in r²SCAN": [-350, -347], "direction": "As calculated, with the current along the jump, the wind pushes it along the electrons' flow in each method, and their range is 39% of their mean.", "the size of its mean force at 10 MA/cm², in r²SCAN, eV/µm": 0.35, "the highest energy over the start, with no current, eV": {"r²SCAN": 0.29, "PBEsol": 0.37, "RPBE": 0.24}, "rates": {"about": "The common logarithm of (kT/h) exp(−E/kT), per second, for this jump once the vacancy is there, with the highest energy as E. The prefactor is assumed, so it may be a power of ten or two off. In our tests, larger cells changed such barriers by up to 7%, or by up to about 2.5 powers of ten at 105 °C.", "105 °C": {"r²SCAN": 9.0, "PBEsol": 8.0, "RPBE": 9.7}, "400 °C": {"r²SCAN": 11.0, "PBEsol": 10.4, "RPBE": 11.4}}}, "along the path, in r²SCAN": {"the atom's progress along the jump at each image, Å": [0.05, 0.38, 0.73, 1.09, 1.46, 1.82, 2.18, 2.53, 2.85], "energy at each image, eV": [0.0, 0.06, 0.17, 0.26, 0.3, 0.26, 0.17, 0.06, 0.0], "K in each stretch between images, µΩ·cm": [-316, -347, -379, -395, -396, -379, -347, -319], "its nearest atoms in r²SCAN, Å": {"at the start": ["3 Ag at 2.82", "1 Ag at 2.83", "2 Ag at 2.88", "2 Ag at 2.91", "2 Ag at 2.92", "1 Ag at 2.93"], "at the top": ["2 Ag at 2.58", "2 Ag at 2.59"]}, "the whole defect's resistivity, µΩ·cm per at.%": {"by our script, with Ziman's formula, along the jump": {"at the start": 4.77, "at the middle image": 6.66}, "at the start, as a mean over directions": {"by that formula": 3.9, "by the program's own solver, in r²SCAN": 3.78}}}, "series": ["The electrons' wind on dissolved Ga in conductors for wiring", "The electrons' wind on atoms that jump 2.90 Å into a vacancy of Ag"], "structures, in r²SCAN": {"crystal": {"primitive vectors, Å": [[0.0, 2.0523, 2.0523], [2.0523, 0.0, 2.0523], [2.0523, 2.0523, 0.0]], "atoms, Å": ["Ag 0 0 0"], "supercell, in primitive vectors": [[4, 0, 0], [0, 4, 0], [0, 0, 4]]}, "the jump's two sites, Å": [[0.0, 0.0, 0.0], [0.0, 2.0523, 2.0523]], "the atom and its nearest at the start, from its first site": ["Ga 0.005 0.035 0.038", "Ag 1.993 0.03 2.038", "Ag 1.996 2.035 0.03", "Ag -1.989 0.032 2.035", "Ag -1.989 2.037 0.031", "Ag -0.001 -2.033 2.04", "Ag 0.004 2.038 -2.033", "Ag 2.043 -2.044 -0.001", "Ag 2.045 0 -2.044", "Ag -2.046 -2.044 0.001", "Ag -2.043 -0.001 -2.045", "Ag -0.002 -2.036 -2.036", "Ag 0.001 0.024 4.098", "Ag 0.003 4.097 0.023", "Ag 4.106 0.005 0.008", "Ag -4.105 0.007 0.004", "Ag -0.004 -4.11 0.002", "Ag -0.002 0.002 -4.111"], "the atom and its nearest at the top, from its first site": ["Ga 0 1.026 1.026", "Ag 2.136 2.053 -0.004", "Ag -2.136 -0.001 2.056", "Ag 2.136 -0.007 2.058", "Ag -2.136 2.059 -0.006", "Ag 0 2.003 -1.978", "Ag 0 0.049 4.03", "Ag -0.002 -1.981 2.009", "Ag 0.002 4.033 0.044", "Ag -2.043 4.079 2.056", "Ag 2.043 -2.027 -0.003", "Ag -2.045 2.055 4.08", "Ag 2.045 -0.003 -2.027", "Ag -2.047 -2.028 -0.003", "Ag 2.047 4.08 2.055", "Ag 2.047 2.056 4.08", "Ag -2.047 -0.004 -2.028", "Ag 0.001 4.066 4.066", "Ag -0.001 -2.014 -2.014"]}, "run_times": ["r²SCAN relaxation of the perfect crystal (1 atoms): 7 s on 8 vCPUs (AMD EPYC).", "r²SCAN relaxations and nudged elastic band in the DFT code (63 atoms): 3,452 s on 16 vCPUs (Intel Xeon 6975P-C).", "r²SCAN single points along a jump, with their models in local orbitals, in the DFT code (63 atoms): 1,247 s on 16 vCPUs (Intel Xeon 6975P-C).", "PBEsol stresses of the perfect crystal, for its volume, in the DFT code (1 atoms): 8 s on 8 vCPUs (AMD EPYC).", "PBEsol single points along a jump, with their models in local orbitals, in the DFT code (63 atoms): 1,166 s on 16 vCPUs (AMD EPYC 9755).", "RPBE stresses of the perfect crystal, for its volume, in the DFT code (1 atoms): 8 s on 8 vCPUs (AMD EPYC).", "RPBE single points along a jump, with their models in local orbitals, in the DFT code (63 atoms): 849 s on 16 vCPUs (Intel Xeon 6975P-C).", "LAK stresses of the perfect crystal, for its volume, in the DFT code (1 atoms): 7 s on 8 vCPUs (AMD EPYC).", "LAK single points along a jump, with their models in local orbitals, in the DFT code (63 atoms): 1,738 s on 16 vCPUs (Intel Xeon).", "r²SCAN residual resistivity in the DFT code (63 atoms): 165 s on 16 vCPUs (Intel Xeon 6975P-C)."]}